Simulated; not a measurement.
{"formula": "Ba5Ca4", "space_group": "I4/mmm", "property": "orbital make-up of the electronic states", "method": {"name": "r²SCAN, with Löwdin's projections of the states", "program": "our DFT code", "known_error": "In our tests on 61 crystals, our DFT code and VASP agreed within 0.05 eV on a centre and 1 point on a share nine times in ten, but another choice of orbitals often changes a share by 10 to 60% of itself, and typically moves a centre by 0.1 eV, or by 0.3 for an early metal's d and 0.7 for a metal's p."}, "notes": ["Our DFT code projects the states on free atoms' orbitals, made orthogonal by Löwdin's method, and our own script averages over energy, so counts and shares are approximate."], "caution": "Some of these results are doubtful; see the notes after them.", "structure": {"cell": {"a": 14.534, "c": 4.786}, "sites": [["Ba", "2a", 0, 0, 0], ["Ba", "8i", 0.3224, 0, 0], ["Ca", "8h", 0.3255, 0.3255, 0]], "relaxed_in": "r²SCAN", "starting_structure": "a calculated one from the Alexandria database"}, "values": {"filled_shells": null, "shares_at_the_fermi_level_percent": null}, "ground_state": {"method": "r²SCAN", "program": "our DFT code", "energy_above_hull_meV_per_atom": 21, "magnetic_order": "none", "kind_of_order_is_decided_in_this_method": false}, "notes_on_the_results": {"notes": ["A run for this analysis departs from the ground state's: a moment differs by 0.80 μB. So one of the two isn't converged, or they are in different states. For that reason its figures, which follow, don't count as the crystal's values. Filled states per atom, of the shells that this analysis covers, with their centre, and in brackets their mean energies around the 10% and the 90% mark: Ba 5p, 6.0 electrons at −14.61 eV (−14.76 to −14.50). Energies are from the Fermi level, and states are counted down to −17 eV. A shell may have gaps between its marks, and a little weight in a distant band can pull either one far out.", "A run for this analysis departs from the ground state's: a moment differs by 0.80 μB. So one of the two isn't converged, or they are in different states. For that reason its figures, which follow, don't count as the crystal's values. States at the Fermi level, per eV and per atom of each element: Ba 5d 0.696 and Ca 3d 0.289. So the states there are 58% Ba 5d, 19% Ca 3d and 23% in other orbitals. The d shells of Ba and Ca are wide enough to take in part of their neighbours' states, so their shares can be too high. All the states, of both spins, per eV and atom: 0.669 at the Fermi level. Below it they average 0.852 over 0.3 eV and 0.944 over 1.5 eV, and above it 0.936 and 1.894. Within 1.5 eV of the Fermi level, and averaged over about 0.1 eV, that density is highest (2.72) at +1.30 eV. It is lowest (0.63) at the lower end of that range.", "The remaining notes are on the crystal's structure and ground state.", "The magnetic order is undecided, since the lowest states are too close to rank with confidence. No moments are counted, by the atomic spheres and the net moment, but the run that gives the ground state's energy is spin-polarised, which the real crystal may not be. Its spin density's absolute value adds up to 0.48 μB per atom. Other results here may be for a state without spin. A rougher run with a net moment of 1 μB held in the primitive cell lay 13.6 meV per atom lower, so a state with moments probably lies lower.", "In its magnetic order, a distortion strains the crystal by up to 1.1% and shifts atoms by up to 0.03 Å, which is averaged out in the structure that is given."]}, "run_times": {"this_property": ["Our DFT code, r²SCAN single point with density of states, 4 runs (9 atoms, 15×15×15 k-mesh for the density of states, spin-polarised): from 27 min (12×12×12 k-mesh) to 59 min (8×8×8 k-mesh) on 16 vCPUs (AMD EPYC), summing to 2.7 h.", "Our DFT code, r²SCAN single point with density of states, 2 runs (9 atoms, 12×12×12 k-mesh, 15×15×15 k-mesh for the density of states, spin-polarised): 28 to 37 min each on 32 vCPUs (Intel Xeon).", "Together these used 77 vCPU-hours.", "Of these, the runs added for the analysis of the shells (methods run: r²SCAN) used 40 vCPU-hours.", "Of these, the runs added for the analysis of the Fermi level (methods run: r²SCAN) used 38 vCPU-hours.", "A calculation may also rest on runs that weren't added for it."]}}